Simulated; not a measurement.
{"formula": "Hf2Ga3", "space_group": "Fdd2", "property": "Bader charges", "method": {"name": "r²SCAN, with Bader's analysis of the density", "program": "our DFT code", "known_error": "In our tests on over 100 crystals, our DFT code's and VASP's mean charges of an element differed by 0.01 e in the median, and by about 0.3 e at most, in perchlorates, where our DFT code's match a calculation with all the electrons."}, "notes": ["Sites are numbered by element in the order of the structure's list, and are given only where an element's atoms differ by 0.05 e or more.", "A Bader charge is not an oxidation state: in a salt it's usually smaller, and in an alloy it also counts how the atoms share the space.", "Our own script averages the atoms' charges, and gives any maximum of the density on a bond between two like atoms of a non-metal or metalloid to those atoms.", "Electrons between the atoms, as in an electride, count as an atom's unless the density has a maximum there.", "The values leave out spin–orbit coupling."], "structure": {"cell": {"a": 9.363, "b": 13.62, "c": 5.449}, "sites": [["Hf", "16b", 0.0689, 0.1977, 0], ["Ga", "8a", 0, 0, 0.1327], ["Ga", "16b", 0.0699, 0.1155, 0.5102]], "relaxed_in": "r²SCAN", "starting_structure": "a measured one from the Crystallography Open Database"}, "values": {"mean_charges_e": {"Hf": 1.27, "Ga": -0.85}, "charges_of_unlike_sites_e": {"Ga1": -0.74, "Ga2": -0.9}, "mean_basin_volumes_Å3": {"Hf": 15.7, "Ga": 18.5}}, "ground_state": {"method": "r²SCAN", "program": "our DFT code", "energy_above_hull_meV_per_atom": 0, "magnetic_order": "none"}, "run_times": {"this_property": ["Our DFT code, r²SCAN single point with Bader charges (10 atoms, 600 k-points): 49 s on 4 vCPUs (AMD EPYC)."]}}